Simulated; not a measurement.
{"formula": "C8H14N2O2", "space_group": "P-1", "property": "spin–orbit splittings at the band edges", "method": {"name": "r²SCAN with spin–orbit coupling", "program": "dft", "known_error": "In our tests on 11 semiconductors with no atom heavier than tellurium, r²SCAN's split-off energies were typically 5% under the measured ones (in Carrier and Wei, arXiv:cond-mat/0403409), while its gaps are usually too narrow, and its spin splittings have had only one test against measurement (Sakano et al., arXiv:1205.3005)."}, "notes": ["The bands, and so the gap, were made self-consistent with spin–orbit coupling, with no atom moved.", "The crystal has an inversion, which with time reversal keeps every level twofold, so no band's spins are split.", "Coordinates of k are in the reciprocal axes of the conventional cell.", "The remaining notes are on the crystal's structure and ground state.", "In a crystal of molecules, the gap in r²SCAN+rVV10 was typically 35 to 45% narrower than by G₀W₀ in our tests."], "structure": {"cell": {"a": 6.769, "b": 7.129, "c": 8.675, "alpha": 83.71, "beta": 84.57, "gamma": 83.69}, "sites": [["C", "2i", -0.0053, 0.007, 0.2294], ["C", "2i", 0.0785, 0.7076, 0.6217], ["C", "2i", 0.0798, 0.1355, 0.3305], ["C", "2i", 0.2084, 0.3001, 0.9677], ["C", "2i", 0.2727, 0.2135, 0.2534], ["C", "2i", 0.3061, 0.5215, 0.1384], ["C", "2i", 0.363, 0.5083, 0.2975], ["C", "2i", 0.4421, 0.0594, 0.2248], ["H", "2i", 0.0323, 0.6324, 0.5303], ["H", "2i", 0.0733, 0.91, 0.869], ["H", "2i", 0.0491, 0.3171, 0.9519], ["H", "2i", 0.1223, 0.0663, 0.7012], ["H", "2i", 0.1124, 0.6056, 0.7214], ["H", "2i", 0.1061, 0.8996, 0.1846], ["H", "2i", 0.129, 0.0505, 0.4352], ["H", "2i", 0.2169, 0.7681, 0.5775], ["H", "2i", 0.2858, 0.392, 0.8787], ["H", "2i", 0.266, 0.1533, 0.9558], ["H", "2i", 0.3999, 0.9601, 0.1496], ["H", "2i", 0.419, 0.6145, 0.3571], ["H", "2i", 0.4275, 0.8753, 0.8306], ["H", "2i", 0.4772, 0.9817, 0.336], ["O", "2i", 0.3099, 0.6594, 0.0397], ["O", "2i", 0.374, 0.2687, 0.5008], ["N", "2i", 0.2461, 0.3502, 0.1185], ["N", "2i", 0.3433, 0.3373, 0.3642]], "relaxed_in": "r²SCAN+rVV10", "starting_structure": "a measured one from the Crystallography Open Database"}, "values": {"r²SCAN_gap_without_the_coupling_eV": 3.29, "r²SCAN_gap_with_the_coupling_eV": 3.29, "valence_top_at": "near k = (0.46, 0.08, 0.21)", "conduction_bottom_at": "near k = (0.29, 0.17, −0.29)", "valence_spin_splitting_meV": 0, "valence_spin_splitting_coefficient_α_eV_Å": 0, "conduction_spin_splitting_meV": 0, "conduction_spin_splitting_coefficient_α_eV_Å": 0}, "ground_state": {"method": "r²SCAN+rVV10", "program": "dft", "energy_above_hull_meV_per_atom": 198, "magnetic_order": "none"}, "notes_on_the_results": {"notes": ["Without the coupling, neither edge is a threefold level that lies clear of the other bands, so no split-off energy is given.", "The remaining notes are on the crystal's structure and ground state.", "Its volume ends 7% smaller than in the measured structure from which it began. The calculation leaves out thermal and zero-point expansion.", "Another structure of this formula, in space group Pbca, made of separate C₄H₇ON molecules, lies 66 meV per atom below the crystal."]}, "run_times": {"this_property": ["r²SCAN single point, 2 runs (52 atoms): 8 s (24 k-points) and 30 s (108 k-points) on 16 vCPUs (Intel Xeon).", "r²SCAN single point with band energies, 2 runs (52 atoms, 24 k-points): 19 s (bands at 75 k-points) and 31 s (bands at 115 k-points) on 16 vCPUs (Intel Xeon).", "r²SCAN+SOC single point with band energies (52 atoms, 24 k-points, with a search for the band edges over many further k-points): 11 s on 16 vCPUs (AMD EPYC).", "Together these used 26 vCPU-minutes."]}}